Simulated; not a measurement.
{"formula": "LaSn3", "space_group": "P6_3/mmc", "property": "relaxed structure and formation energy", "method": {"name": "r²SCAN", "program": "dft", "known_error": "On alloys and other crystals with few anions or none in our tests, it missed measured formation enthalpies by 0.05 eV per atom and volumes by 1.5% on average. Its competing phases and elements may have used any of our builds. Put on one zero, their energies agreed within 0.13 meV per atom in nine of ten, but about one magnetic run in fifty ended in another state."}, "notes": ["A learned potential took the relaxation's first steps, and DFT finished it. No distortion of lower symmetry was looked for, except any that an order of spins or orbitals brings, so the crystal may be unstable against one.", "The values with spin–orbit coupling rest on a further run, with no atom moved. All the others leave it out.", "The hull is built from a list of measured and predicted phases of these elements, in the same method. Most of those were relaxed by a learned potential and then loosely by DFT, which in a few left the potential's cell as it was.", "The states at the Fermi level are averaged over about 0.1 eV.", "The formation energy is relative to double hcp La and grey Sn.", "r²SCAN puts grey tin, the reference for Sn, about 0.1 eV per atom too far below white tin, the metal (against the real difference in Mehl et al., arXiv:2010.07168). So a metal's formation energy can be about 0.1 eV too high for each Sn atom, as our fit to measured intermetallics also finds, with a wide scatter. That changes its energy above the hull only where elemental Sn is a competing phase."], "structure": {"cell": {"a": 6.804, "c": 5.612}, "sites": [["La", "2c", "1/3", "2/3", 0.25], ["Sn", "6h", 0.8481, 0.6962, 0.25]], "relaxed_in": "r²SCAN", "before_relaxation": {"source": "a calculated one from the Alexandria database", "space_group": "P6_3/mmc", "cell": {"a": 6.71, "c": 5.769}, "sites": [["La", "2c", "1/3", "2/3", 0.25], ["Sn", "6h", 0.8432, 0.6864, 0.25]]}}, "values": {"formation_energy_eV_per_atom": -0.51, "energy_above_hull_meV_per_atom": 51, "cohesive_energy_eV_per_atom": 3.94, "band_gap_eV": 0.0, "states_at_fermi_level_per_eV_per_atom": 0.54, "unenhanced_sommerfeld_coefficient_mJ_per_K2_per_mol_of_atoms": 1.27, "density_g_per_cm3": 7.31, "volume_Å3_per_atom": 28.12, "magnetic_order": "none", "formation_energy_with_spin_orbit_eV_per_atom": -0.51, "band_gap_with_spin_orbit_eV": 0.0, "states_at_fermi_level_with_spin_orbit_per_eV_per_atom": 0.55, "dimensions_of_bonding": 3, "is_polar": false, "nearest_neighbours_Å": {"Sn–Sn": 3.1, "La–Sn": 3.41}, "neighbours": {"La": "12 Sn (6 at 3.41 and 6 at 3.53 Å) [anticuboctahedron]", "Sn": "6 Sn (2 at 3.10 and 4 at 3.33 Å) and 4 La (2 at 3.41 and 2 at 3.53 Å)"}, "lowest_mixture_of_other_formulas": [{"formula": "La2Sn5", "space_group": "Cmmm", "share_of_atoms": 0.875, "formation_energy_eV_per_atom": -0.641, "structure_is_from": "the Materials Project"}, {"formula": "Sn", "share_of_atoms": 0.125}], "energy_above_that_mixture_meV_per_atom": 51}, "measured": ["Measured on LaSn3 (Pm-3m): Sommerfeld coefficient 2.9 mJ/(K²·mol of atoms).", "Measured on LaSn3 (AuCu3 type, Pm-3m): Sommerfeld coefficient 2.75 mJ/(K²·mol of atoms).", "Measured on LaSn3 (Pm-3m): Sommerfeld coefficient 2.92 mJ/(K² mol of atoms).", "Measured on LaSn3 (Pm-3m): band gap 0 eV (a metal, no gap).", "Measured on LaSn3 (AuCu3 type, Pm-3m): formation enthalpy -60.25 kcal/mol (298 K, DTA).", "Measured on LaSn3 (AuCu3 type, Pm-3m): formation enthalpy -60.6 kcal/mol.", "Measured on LaSn3 (Pm-3m): formation enthalpy -242.8 kJ/mol (powder, direct calorimetry).", "Measured on LaSn3 (Pm-3m): volume 27.34 Å³/atom (diffraction).", "Measured on LaSn3 (Pm-3m): volume 27.17 Å³/atom (diffraction)."], "notes_on_the_results": {"notes": ["Another structure of this formula, a measured one (COD 5910073) in space group Pm-3m, lies 48 meV per atom below the crystal. That structure has a formation energy of −0.558 eV per atom and 27.6 Å³ per atom, and is listed with 4 atoms in its primitive cell. On its own mesh of k-points, that structure's gap is zero in r²SCAN.", "No lower state came from starting with parallel or opposed spins."]}, "run_times": {"relaxation_and_ground_state": ["The learned potential PET-MAD, first guess at the structure, which DFT may not use (8 atoms): 10 s on 4 vCPUs (AMD EPYC).", "r²SCAN single point, 9 runs (8 atoms): from 5 s (175 k-points, light settings) to 22 s (576 k-points) on 4 vCPUs, summing to 99 s.", "r²SCAN single point, 3 runs (16 atoms, spin-polarised, light settings): from 15 s (100 k-points) to 21 s (144 k-points) on 16 vCPUs (Intel Xeon), summing to 53 s.", "r²SCAN relaxation (8 atoms, 252 k-points, 6 steps): 21 s on 4 vCPUs (Intel Xeon).", "r²SCAN relaxation (8 atoms, 576 k-points, 4 steps): 11 s on 16 vCPUs (Intel Xeon).", "r²SCAN single point with band energies (8 atoms, 252 k-points, bands at 106 k-points): 21 s on 4 vCPUs (Intel Xeon).", "r²SCAN single point with density of states (8 atoms, 5×5×5 k-mesh, 10×10×10 k-mesh for the density of states): 31 s on 4 vCPUs (Intel Xeon).", "r²SCAN+SOC single point with density of states (8 atoms, 5×5×5 k-mesh, 10×10×10 k-mesh for the density of states): 23 s on 16 vCPUs (Intel Xeon).", "Together these used 35 vCPU-minutes."]}}